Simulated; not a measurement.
{"formula": "C19H16N2O2", "space_group": "P-1", "property": "Bader charges", "method": {"name": "r²SCAN+rVV10, with Bader's analysis of the density", "program": "our DFT code", "known_error": "In our tests on over 100 crystals, our DFT code's and VASP's mean charges of an element differed by 0.01 e in the median, and by about 0.3 e at most, in perchlorates, where our DFT code's match a calculation with all the electrons."}, "notes": ["Sites are numbered by element in the order of the structure's list, and are given only where an element's atoms differ by 0.05 e or more.", "A Bader charge is not an oxidation state: in a salt it's usually smaller, and in an alloy it also counts how the atoms share the space.", "Our own script averages the atoms' charges, and gives any maximum of the density on a bond between two like atoms of a non-metal or metalloid to those atoms.", "The remaining notes are on the crystal's structure and ground state.", "In a crystal of molecules, the gap in r²SCAN+rVV10 was typically 35 to 45% narrower than by G₀W₀ in our tests."], "values": {"mean_charges_e": {"C": 0.15, "H": 0.06, "O": -1.18, "N": -0.65}, "charges_of_unlike_sites_e": {"C1": -0.03, "C2": -0.02, "C3": 0.42, "C4": 1.68, "C5": -0.05, "C6": 0.0, "C7": -0.01, "C8": 0.0, "C9": -0.01, "C10": 0.55, "C11": -0.06, "C12": 0.55, "C13": -0.04, "C14": -0.02, "C15": -0.05, "C16": -0.05, "C17": -0.04, "C18": -0.04, "C19": -0.03, "H1": 0.03, "H2": 0.05, "H3": 0.06, "H4": 0.07, "H5": 0.06, "H6": 0.04, "H7": 0.02, "H8": 0.09, "H9": 0.02, "H10": 0.06, "H11": 0.07, "H12": 0.07, "H13": 0.05, "H14": 0.05, "H15": 0.09, "H16": 0.06, "O1": -1.22, "O2": -1.15}, "mean_basin_volumes_Å3": {"C": 10.2, "H": 6.4, "O": 16.2, "N": 13.5}}, "structure": {"cell": {"a": 8.942, "b": 9.428, "c": 9.214, "alpha": 91.77, "beta": 102.8, "gamma": 105.87}, "sites": [["C", "2i", 0.0302, 0.0023, 0.2121], ["C", "2i", 0.0629, 0.8805, 0.153], ["C", "2i", 0.1201, 0.6845, 0.4734], ["C", "2i", 0.1442, 0.5859, 0.2433], ["C", "2i", 0.1468, 0.1389, 0.2432], ["C", "2i", 0.1944, 0.8266, 0.5735], ["C", "2i", 0.2106, 0.6225, 0.1092], ["C", "2i", 0.2114, 0.8933, 0.1213], ["C", "2i", 0.2376, 0.5097, 0.0297], ["C", "2i", 0.2459, 0.7642, 0.0572], ["C", "2i", 0.2949, 0.1525, 0.2118], ["C", "2i", 0.3048, 0.5425, 0.9071], ["C", "2i", 0.3268, 0.0312, 0.149], ["C", "2i", 0.3377, 0.4301, 0.8141], ["C", "2i", 0.3404, 0.2917, 0.8629], ["C", "2i", 0.3661, 0.4599, 0.673], ["C", "2i", 0.3704, 0.186, 0.7739], ["C", "2i", 0.3943, 0.3536, 0.5838], ["C", "2i", 0.397, 0.2163, 0.6336], ["H", "2i", 0.0285, 0.2257, 0.87], ["H", "2i", -0.0074, 0.6673, 0.4239], ["H", "2i", 0.0865, 1.0096, 0.7662], ["H", "2i", 0.1215, 0.2343, 0.2901], ["H", "2i", 0.1331, 0.5878, 0.531], ["H", "2i", 0.1439, 0.8187, 0.6712], ["H", "2i", 0.1721, 0.9203, 0.5148], ["H", "2i", 0.2077, 0.3989, 0.065], ["H", "2i", 0.3234, 0.8454, 0.6141], ["H", "2i", 0.322, 0.2655, 0.9723], ["H", "2i", 0.3641, 0.5668, 0.6344], ["H", "2i", 0.3725, 0.0798, 0.8153], ["H", "2i", 0.3879, 0.2578, 0.2348], ["H", "2i", 0.4129, 0.3775, 0.4739], ["H", "2i", 0.4418, 0.0437, 0.1227], ["H", "2i", 0.4199, 0.1342, 0.5634], ["O", "2i", 0.049, 0.4679, 0.2497], ["O", "2i", 0.2013, 0.6959, 0.3519], ["N", "2i", 0.3127, 0.7887, 0.9402], ["N", "2i", 0.3442, 0.6815, 0.8687]], "relaxed_in": "r²SCAN+rVV10", "starting_structure": "a measured one from the Crystallography Open Database"}, "ground_state": {"method": "r²SCAN+rVV10", "program": "our DFT code", "energy_above_hull_meV_per_atom": 222, "magnetic_order": "none"}, "notes_on_the_results": {"notes": ["The remaining notes are on the crystal's structure and ground state.", "Its volume ends 9% smaller than in the measured structure from which it began. The calculation leaves out thermal and zero-point expansion."]}, "run_times": {"this_property": ["Our DFT code, r²SCAN+rVV10 single point with Bader charges (78 atoms, 60 k-points): 38 s on 16 vCPUs (AMD EPYC)."]}}